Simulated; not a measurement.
{"formula": "TaNiP8", "space_group": "P-31c", "property": "band gap", "method": {"name": "HSE06, without phonons or spin–orbit coupling, but for the values that name the coupling", "program": "dft", "known_error": "In our tests HSE06 closed several narrow gaps, of up to 0.3 eV, and an optical one of 0.75 eV. A zero can also be false where the real crystal has a lower symmetry."}, "structure": {"cell": {"a": 6.292, "c": 8.872}, "sites": [["Ta", "2c", "1/3", "2/3", 0.25], ["Ni", "2b", 0, 0, 0], ["P", "4f", "1/3", "2/3", 0.5396], ["P", "12i", 0.0483, 0.3198, 0.6521]], "relaxed_in": "r²SCAN", "starting_structure": "a guess, made by putting other elements into another crystal's structure, and relaxing or resizing it with learned potentials"}, "values": {"band_gap_eV": 0.0, "band_gap_with_spin_orbit_eV": 0.0}, "ground_state": {"method": "r²SCAN", "program": "dft", "energy_above_hull_meV_per_atom": 36, "band_gap_eV": 0.0, "band_gap_with_spin_orbit_eV": 0.0, "magnetic_order": "none"}, "notes_on_the_results": {"notes": ["When HSE06 is made self-consistent with spin–orbit coupling, there is still no gap."]}, "run_times": {"this_property": ["HSE06 single point with band energies (20 atoms, 48 k-points, bands at 8 k-points): 47 s on 16 vCPUs (AMD EPYC).", "r²SCAN+SOC single point with band energies (20 atoms, 81 k-points, with a search for the band edges over many further k-points): 23 s on 16 vCPUs (AMD EPYC).", "HSE06+SOC single point with band energies (20 atoms, 48 k-points, bands at 4 k-points): 3.4 min on 32 vCPUs (AMD EPYC).", "Together these used 2.1 vCPU-hours."]}}